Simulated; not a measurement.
{"formula": "Ba2HfIrO6", "space_group": "R-3m", "property": "Bader charges", "method": {"name": "r²SCAN, with Bader's analysis of the density", "program": "our DFT code", "known_error": "In our tests on over 100 crystals, our DFT code's and VASP's mean charges of an element differed by 0.01 e in the median, and by about 0.3 e at most, in perchlorates, where our DFT code's match a calculation with all the electrons."}, "notes": ["Sites are numbered by element in the order of the structure's list, and are given only where an element's atoms differ by 0.05 e or more.", "A Bader charge is not an oxidation state: in a salt it's usually smaller, and in an alloy it also counts how the atoms share the space.", "Our own script averages the atoms' charges, and gives any maximum of the density on a bond between two like atoms of a non-metal or metalloid to those atoms.", "Electrons between the atoms, as in an electride, count as an atom's unless the density has a maximum there.", "The values leave out spin–orbit coupling.", "The remaining notes are on the crystal's structure and ground state.", "Without a U, r²SCAN can turn an insulating oxide or halide with moments into a metal.", "The magnetic orders were compared without spin–orbit coupling, which is strong on Ir, and can change which is lowest.", "r²SCAN can give a metal moments that are too large, or that the real one lacks, and can choose the wrong order."], "caution": "The crystal's structure or ground state is in some doubt; see the notes after the results.", "structure": {"cell": {"a": 5.873, "c": 29.062}, "sites": [["Ba", "6c", 0, 0, 0.1329], ["Ba", "6c", 0, 0, 0.2838], ["Hf", "6c", 0, 0, 0.407], ["Ir", "3a", 0, 0, 0], ["Ir", "3b", 0, 0, 0.5], ["O", "18h", 0.1564, 0.8436, 0.4569], ["O", "18h", 0.1625, 0.8375, 0.0388]], "relaxed_in": "r²SCAN", "starting_structure": "a calculated one from the Alexandria database"}, "values": {"mean_charges_e": {"Ba": 1.61, "Hf": 2.58, "Ir": 1.7, "O": -1.25}, "charges_of_unlike_sites_e": {"Ir1": 1.85, "Ir2": 1.56}, "mean_basin_volumes_Å3": {"Ba": 22.6, "Hf": 9.8, "Ir": 11.8, "O": 13.0}}, "ground_state": {"method": "r²SCAN", "program": "our DFT code", "energy_above_hull_meV_per_atom": 69, "magnetic_order": "ferromagnetic"}, "notes_on_the_results": {"notes": ["The remaining notes are on the crystal's structure and ground state.", "The Ir ions lie on a symmetry axis and, by a rough count from the net moment, may have their d level partly filled. Uniform strains that split it led to no clearly lower state, but no run started from a Jahn–Teller distortion that alternates from ion to ion. So r²SCAN could have missed a gap that needs such a distortion, or an order of the orbitals or charges.", "Spin–orbit coupling takes the ground state's density of states at the Fermi level from 0.34 to 0.26 per eV per atom."]}, "run_times": {"this_property": ["Our DFT code, r²SCAN single point with Bader charges (20 atoms, 392 k-points, spin-polarised): 39 s on 16 vCPUs (Intel Xeon)."]}}